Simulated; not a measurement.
{"series": "Core levels after adsorption of aromatic rings on Si(100)-(2×1), with one OH and one H on each dimer, and every OH on the same side of the row", "what_changes": "the ring", "about": "These values are gathered from the members' own records, and the series may have further members that aren't given here. A pair of members is compared in the methods that have both. The methods disagree on it if two put it in opposite orders, each by more than any stated margin, and it's otherwise too close to tell if one is within that margin. Signs are counted likewise. A percentage is null where the mean size is within the margin. Agreement between methods doesn't show that they're right.", "quantities": [{"quantity": "N 1s binding energy from the clean face's vacuum level, in eV", "methods_and_checks": ["Plane-wave PAW DFT in VASP 6.6.1, as the difference of total energies with and without a core hole, corrected on a surface for the hole's periodic images. Each functional takes the same structure, which r²SCAN+rVV10 in our DFT code relaxed, mostly from a learned potential's proposal. Each element's binding energies are tied to one measured line, so the functionals' agreement on their size shows little, and it's their changes between members that test them. The runs have a frozen core, and on our test molecules r²SCAN's 2p shifts of Al, Si, P and S were on average 6 to 7% larger than all-electron PySCF's, by up to 0.6 eV, and some metals' were off by as large a share or more. A small shift whose initial- and final-state parts nearly cancel can be off by a larger one. A member with unlike atoms of an element gives the sort that its note names. Unless the quantity names an element, that atom can be of another element from one member to the next, as the one that binds comes first. Outside metals each face has its own zero, its vacuum level, so a change of binding energy between faces includes that of their potentials, and spectra wouldn't show it as it stands. Members can differ in their site and coverage, and their own records have the known errors."], "members": [{"member": "imidazole", "note": "1s of N in imidazole (which has no bond to the surface), bonded to 2 C", "r²SCAN": 404.2, "HSE06": 404.24, "PBEsol": 404.28}, {"member": "triazole", "note": "1s of N in triazole (which has no bond to the surface), bonded to C and N", "r²SCAN": 404.65, "HSE06": 404.7, "PBEsol": 404.75}, {"member": "benzotriazole", "note": "1s of N in benzotriazole (which has no bond to the surface), bonded to 2 N; its own record has a doubt; its sort is unchecked against measurements. Its energy was slow to settle, probably as electrons drifted into a level that the hole pulls down, so every functional's value may include some or all of that transfer. Its values, but for PBEsol's, are from a second start, which stops sooner, with less transfer of electrons, and where a transfer is real the first may be the better.", "HSE06": 405.99, "PBEsol": 405.87}]}, {"quantity": "shift of the named atom's line from the free molecule's, in eV", "methods_and_checks": ["Plane-wave PAW DFT in VASP 6.6.1, as the difference of total energies with and without a core hole, corrected on a surface for the hole's periodic images. Each functional takes the same structure, which r²SCAN+rVV10 in our DFT code relaxed, mostly from a learned potential's proposal. Each element's binding energies are tied to one measured line, so the functionals' agreement on their size shows little, and it's their changes between members that test them. The runs have a frozen core, and on our test molecules r²SCAN's 2p shifts of Al, Si, P and S were on average 6 to 7% larger than all-electron PySCF's, by up to 0.6 eV, and some metals' were off by as large a share or more. A small shift whose initial- and final-state parts nearly cancel can be off by a larger one. A member with unlike atoms of an element gives the sort that its note names. Unless the quantity names an element, that atom can be of another element from one member to the next, as the one that binds comes first. Outside metals each face has its own zero, its vacuum level, so a change of binding energy between faces includes that of their potentials, and spectra wouldn't show it as it stands. Members can differ in their site and coverage, and their own records have the known errors."], "members": [{"member": "imidazole", "note": "1s of N in imidazole (which has no bond to the surface), bonded to 2 C; counted from free imidazole's N bonded to 2 C", "r²SCAN": -0.13, "HSE06": -0.14, "PBEsol": -0.16}, {"member": "triazole", "note": "1s of N in triazole (which has no bond to the surface), bonded to C and N; counted from free triazole's N bonded to C and N", "r²SCAN": -1.15, "HSE06": -1.18, "PBEsol": -1.17}, {"member": "benzotriazole", "note": "1s of N in benzotriazole (which has no bond to the surface), bonded to 2 N; counted from free benzotriazole's N bonded to 2 N; its own record has a doubt; its sort is unchecked against measurements. Its energy was slow to settle, probably as electrons drifted into a level that the hole pulls down, so every functional's value may include some or all of that transfer. Its values, but for PBEsol's, are from a second start, which stops sooner, with less transfer of electrons, and where a transfer is real the first may be the better.", "PBEsol": -0.35}]}, {"quantity": "C 1s binding energy from the clean face's vacuum level, in eV", "methods_and_checks": ["Plane-wave PAW DFT in VASP 6.6.1, as the difference of total energies with and without a core hole, corrected on a surface for the hole's periodic images. Each functional takes the same structure, which r²SCAN+rVV10 in our DFT code relaxed, mostly from a learned potential's proposal. Each element's binding energies are tied to one measured line, so the functionals' agreement on their size shows little, and it's their changes between members that test them. The runs have a frozen core, and on our test molecules r²SCAN's 2p shifts of Al, Si, P and S were on average 6 to 7% larger than all-electron PySCF's, by up to 0.6 eV, and some metals' were off by as large a share or more. A small shift whose initial- and final-state parts nearly cancel can be off by a larger one. A member with unlike atoms of an element gives the sort that its note names. Unless the quantity names an element, that atom can be of another element from one member to the next, as the one that binds comes first. Outside metals each face has its own zero, its vacuum level, so a change of binding energy between faces includes that of their potentials, and spectra wouldn't show it as it stands. Members can differ in their site and coverage, and their own records have the known errors."], "members": [{"member": "imidazole", "note": "1s of C in imidazole (which has no bond to the surface), bonded to H and 2 N", "r²SCAN": 291.49, "HSE06": 291.58, "PBEsol": 291.46}, {"member": "triazole", "note": "1s of C in triazole (which has no bond to the surface), bonded to H and 2 N; the mean of 1 at 291.01 and 1 at 291.44 in r²SCAN", "r²SCAN": 291.22, "HSE06": 291.33, "PBEsol": 291.21}, {"member": "benzotriazole", "note": "1s of C in benzotriazole (which has no bond to the surface), bonded to N and 2 C; the mean of 1 at 290.74 and 1 at 291.23 in r²SCAN; its sort is unchecked against measurements", "r²SCAN": 290.98, "HSE06": 291.06, "PBEsol": 291.04}], "agreement": {"margin": 0.1, "all methods": {"on_each_member's_sign": {"agree": 3, "disagree": 0}, "on_each_pair's_order": {"agree": 3, "disagree": 0}}, "HSE06 against r²SCAN": {"on_each_member's_sign": {"agree": 3, "disagree": 0}, "on_each_pair's_order": {"agree": 3, "disagree": 0}, "mean_difference": 0.0933, "mean_absolute_difference_as_percent_of_the_mean_size": 0.0, "mean_absolute_difference_in_changes_between_members_as_percent_of_their_mean_size": 5.9}, "PBEsol against r²SCAN": {"on_each_member's_sign": {"agree": 3, "disagree": 0}, "on_each_pair's_order": {"agree": 3, "disagree": 0}, "mean_difference": 0.00667, "mean_absolute_difference_as_percent_of_the_mean_size": 0.0, "mean_absolute_difference_in_changes_between_members_as_percent_of_their_mean_size": 17.6}}}]}